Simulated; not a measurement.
{"formula": "Ba10Y5Cu15O33", "space_group": "P-1", "property": "relaxed structure and formation energy", "method": {"name": "r²SCAN", "program": "dft", "known_error": "On oxides and halides in our tests, it missed measured formation enthalpies by 0.07 eV per atom and volumes by 1% on average. Its competing phases and elements may have used any of our builds. Put on one zero, their energies agreed within 0.13 meV per atom in nine of ten, but about one magnetic run in fifty ended in another state."}, "notes": ["A learned potential took the relaxation's first steps, and DFT finished it. No distortion of lower symmetry was looked for, except any that an order of spins or orbitals brings, so the crystal may be unstable against one.", "The hull is built from a list of measured and predicted phases of these elements, in the same method. Most of those were relaxed by a learned potential and then loosely by DFT, which in a few left the potential's cell as it was.", "In our tests the cohesive energies of 22 transition metals missed by 0.4 eV per atom on average, and a compound carries its elements' errors in proportion.", "A label such as Ba1 counts that element's sites, in the structure's order.", "The formation energy is relative to bcc Ba, hcp Y (ferromagnetic in r²SCAN, unlike the real metal; the moments lower that metal by about 40 meV per Y atom), fcc Cu and O₂ molecules.", "r²SCAN binds monovalent Cu in oxides too weakly against divalent Cu and the metal, by about 0.1 eV for each Cu atom in our test against measurement. So it makes Cu₂O unstable against CuO and Cu, though the real one is stable.", "Without a U, r²SCAN can turn an insulating oxide or halide with moments into a metal.", "r²SCAN can give a metal moments that are too large, or that the real one lacks, and can choose the wrong order."], "caution": "Some of these results are doubtful; see the notes after them.", "structure": {"cell": {"a": 5.459, "b": 12.985, "c": 13.872, "alpha": 114.35, "beta": 100.33, "gamma": 90.43}, "sites": [["Ba", "2i", 0.0705, 0.3082, 0.1202], ["Ba", "2i", 0.147, 0.6917, 0.2735], ["Ba", "2i", 0.2677, 0.3082, 0.52], ["Ba", "2i", 0.3445, 0.6926, 0.6738], ["Ba", "2i", 0.4629, 0.3156, 0.9264], ["Y", "1a", 0, 0, 0], ["Y", "2i", 0.1998, 0.9997, 0.3998], ["Y", "2i", 0.4002, 0.0023, 0.8011], ["Cu", "1c", 0, 0.5, 0], ["Cu", "2i", 0.0721, 0.8604, 0.1441], ["Cu", "2i", 0.1256, 0.1356, 0.2537], ["Cu", "2i", 0.2104, 0.4999, 0.4046], ["Cu", "2i", 0.2713, 0.864, 0.5451], ["Cu", "2i", 0.3252, 0.1368, 0.6544], ["Cu", "2i", 0.4202, 0.5, 0.8062], ["Cu", "2i", 0.4706, 0.8634, 0.9449], ["O", "1h", 0.5, 0.5, 0.5], ["O", "2i", 0.024, 0.1206, 0.5483], ["O", "2i", 0.0321, 0.6577, 0.0632], ["O", "2i", 0.0755, 0.8796, 0.6518], ["O", "2i", 0.1235, 0.1214, 0.7486], ["O", "2i", 0.1433, 0.348, 0.332], ["O", "2i", 0.1765, 0.8809, 0.8521], ["O", "2i", 0.204, 0.6517, 0.4534], ["O", "2i", 0.2263, 0.1237, 0.9499], ["O", "2i", 0.2748, 0.8788, 0.0514], ["O", "2i", 0.2903, 0.4996, 0.0991], ["O", "2i", 0.3247, 0.1207, 0.1483], ["O", "2i", 0.3466, 0.3491, 0.7327], ["O", "2i", 0.3769, 0.8776, 0.2515], ["O", "2i", 0.4063, 0.6509, 0.8531], ["O", "2i", 0.4248, 0.1227, 0.3489], ["O", "2i", 0.4768, 0.8789, 0.4517]], "relaxed_in": "r²SCAN", "before_relaxation": {"source": "a calculated one from the Materials Project", "space_group": "P-1", "cell": {"a": 5.506, "b": 13.157, "c": 13.971, "alpha": 114.21, "beta": 100.05, "gamma": 90.54}, "sites": [["Ba", "2i", 0.0702, 0.31, 0.1204], ["Ba", "2i", 0.1463, 0.69, 0.2725], ["Ba", "2i", 0.2678, 0.3094, 0.5211], ["Ba", "2i", 0.3441, 0.6909, 0.6737], ["Ba", "2i", 0.4635, 0.3181, 0.9272], ["Y", "1a", 0, 0, 0], ["Y", "2i", 0.1998, 0.9999, 0.4001], ["Y", "2i", 0.4003, 0.0017, 0.801], ["Cu", "1c", 0, 0.5, 0], ["Cu", "2i", 0.0715, 0.8573, 0.1428], ["Cu", "2i", 0.1262, 0.1396, 0.2551], ["Cu", "2i", 0.2121, 0.5, 0.4045], ["Cu", "2i", 0.2704, 0.8602, 0.5436], ["Cu", "2i", 0.3262, 0.1403, 0.6561], ["Cu", "2i", 0.4184, 0.5002, 0.8051], ["Cu", "2i", 0.47, 0.8595, 0.9436], ["O", "1h", 0.5, 0.5, 0.5], ["O", "2i", 0.0239, 0.1206, 0.5482], ["O", "2i", 0.0321, 0.659, 0.0636], ["O", "2i", 0.0759, 0.8801, 0.652], ["O", "2i", 0.1232, 0.1192, 0.7478], ["O", "2i", 0.1443, 0.348, 0.3316], ["O", "2i", 0.1762, 0.88, 0.8519], ["O", "2i", 0.2049, 0.6521, 0.4532], ["O", "2i", 0.226, 0.1228, 0.9496], ["O", "2i", 0.2753, 0.8808, 0.0523], ["O", "2i", 0.2886, 0.5, 0.0991], ["O", "2i", 0.3244, 0.1198, 0.1479], ["O", "2i", 0.3459, 0.3476, 0.7317], ["O", "2i", 0.3768, 0.8781, 0.2518], ["O", "2i", 0.407, 0.6523, 0.8537], ["O", "2i", 0.4246, 0.1232, 0.3492], ["O", "2i", 0.4767, 0.8801, 0.4521]]}}, "values": {"formation_energy_eV_per_atom": -2.082, "energy_above_hull_meV_per_atom": 10, "cohesive_energy_eV_per_atom": 5.15, "band_gap_eV": 0.0, "states_at_fermi_level_per_eV_per_atom": 0.11, "unenhanced_sommerfeld_coefficient_mJ_per_K2_per_mol_of_atoms": 0.27, "density_g_per_cm3": 6.24, "volume_Å3_per_atom": 13.93, "magnetic_order": "antiferromagnetic", "kind_of_order_is_decided_in_this_method": true, "net_moment_μB_per_formula_unit": 0.0, "dimensions_of_bonding": 3, "is_polar": false, "nearest_neighbours_Å": {"Cu–O": 1.8, "Y–O": 2.38, "Ba–O": 2.69}, "neighbours": {"Ba1, Ba2, Ba3 and Ba4": "9 O at 2.69 to 2.99 Å", "Ba5": "10 O at 2.75 to 3.01 Å", "Y1, Y2 and Y3": "8 O at 2.38 to 2.43 Å [YO₈ cube]", "Cu1": "4 O (2 at 1.86 and 2 at 1.90 Å) [CuO₄ square]", "Cu2, Cu3, Cu5, Cu6 and Cu8": "5 O (4 at 1.92 to 1.97 and 1 at 2.39 to 2.51 Å)", "Cu4 and Cu7": "3 O at 1.80 to 1.87 Å [CuO₃, flat, with angles of 97 to 165°]", "O1 and O11": "2 Cu at 1.86 to 1.90 Å (178 to 180° apart) and 4 Ba at 2.90 to 2.93 Å", "O2, O4, O5, O7, O9, O10, O12, O14, O16 and O17": "2 Cu at 1.92 to 1.97 Å (168 to 171° apart), 2 Y at 2.38 to 2.43 Å and 2 Ba at 2.85 to 3.01 Å", "O3, O6, O8, O13 and O15": "2 Cu (1 at 1.80 to 1.86 and 1 at 2.39 to 2.51 Å) and 4 Ba at 2.69 to 2.86 Å"}, "shortest_distances_of_other_pairs_Å": {"Y–Cu": 3.16, "Cu–Cu": 3.21, "Ba–Cu": 3.34, "Ba–Y": 3.63, "Ba–Ba": 3.7, "Y–Y": 3.82}, "lowest_mixture_of_other_formulas": [{"formula": "Ba2YCu4O8", "space_group": "Cmmm", "share_of_atoms": 0.476, "formation_energy_eV_per_atom": -1.899, "structure_is_from": "the Materials Project"}, {"formula": "Ba2YCu3O6", "space_group": "P4/mmm", "share_of_atoms": 0.305, "formation_energy_eV_per_atom": -2.131, "structure_is_from": "the Materials Project"}, {"formula": "Ba4YCu3O9", "space_group": "Pm-3n", "share_of_atoms": 0.162, "formation_energy_eV_per_atom": -2.271, "structure_is_from": "the Materials Project"}, {"formula": "BaY2CuO5", "space_group": "Pnma", "share_of_atoms": 0.057, "formation_energy_eV_per_atom": -2.987, "structure_is_from": "the Materials Project"}], "energy_above_that_mixture_meV_per_atom": 10}, "notes_on_the_results": {"notes": ["The states at the Fermi level are averaged over about 0.1 eV. Its bands overlap so little that this average may be what gives it most of them, so they and the Sommerfeld coefficient are only rough.", "Through their 9 O, Ba1 to Ba4 each share faces with 4 Ba, 1 Y and 4 Cu, edges with 2 Cu, and corners with 6 Ba, 4 Y and 2 Cu. Through its 10 O, Ba5 shares faces with 4 Ba, 1 Y and 4 Cu, edges with 1 Ba and 4 Cu, and corners with 6 Ba and 4 Y. Through its 8 O, each Y shares faces with 2 Ba, edges with 4 Y and 8 Cu, and corners with 8 Ba. Through its 3 to 5 O, each Cu shares faces with 0 to 4 Ba, edges with 0 to 8 Ba and 0 to 4 Y, and corners with 0 to 4 Ba and 3 to 5 Cu (Cu–O–Cu 168 to 180°).", "No other structure of this formula was found to lie lower.", "Any gap is under 0.05 eV, as the valence and conduction bands touch or nearly do. They are at most 0.02 eV apart."]}, "run_times": {"relaxation_and_ground_state": ["The learned potential PET-MAD, first guess at the structure, which DFT may not use (63 atoms): 18 s on 4 vCPUs (AMD EPYC).", "r²SCAN single point, 23 runs: from 45 s (63 atoms, 48 k-points, spin-polarised, light settings) to 13 min (126 atoms, 64 k-points, spin-polarised) on 16 vCPUs, summing to 90 min.", "r²SCAN relaxation, 3 runs (spin-polarised): from 3.7 min (63 atoms, 60 k-points, 5 steps) to 53 min (126 atoms, 24 k-points, 10 steps) on 16 vCPUs (Intel Xeon), summing to 71 min.", "r²SCAN single point (126 atoms, 3×3×3 k-mesh, spin-polarised, light settings): 30 min on 16 vCPUs (AMD EPYC).", "r²SCAN single point, 2 runs (63 atoms, 48 k-points, spin-polarised, light settings): 31 to 38 min each on 32 vCPUs (Intel Xeon).", "r²SCAN single point, with its SCF unconverged, 2 runs (63 atoms, 48 k-points, spin-polarised, light settings): 30 to 37 min each on 16 vCPUs (Intel Xeon).", "r²SCAN single point with band energies, 4 runs (126 atoms, 64 k-points, spin-polarised): from 15 min (bands at 15 k-points) to 27 min (bands at 89 k-points) on 16 vCPUs (Intel Xeon), summing to 89 min.", "Together these used 129 vCPU-hours."]}}